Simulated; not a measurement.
{"formula": "La2CuAg3", "space_group": "Fmmm", "property": "plasma frequency and Fermi velocity", "method": {"name": "r²SCAN", "program": "The DFT code and BoltzTraP2 26.3.1", "known_error": "In our tests on 28 metals, its plasma frequencies missed the measured ones by 13% in the median and were mostly too high, most of all in the magnets Fe and FeSn, at 1.7 and 2.6 times the measured."}, "notes": ["BoltzTraP2 interpolated the bands from 6503 irreducible k-points. The sums over the Fermi surface are at 300 K, without spin–orbit coupling. The plasma frequency is Drude's, unscreened. All electrons are taken to have one mean free path λ, which isn't calculated. Correlations that make electrons heavier are left out."], "structure": {"cell": {"a": 7.604, "b": 9.325, "c": 16.161}, "sites": [["La", "8f", 0.25, 0.25, 0.25], ["La", "8g", 0.25, 0, 0], ["Cu", "8i", 0, 0, 0.1666], ["Ag", "8i", 0, 0, 0.3287], ["Ag", "16m", 0, 0.243, 0.0854]], "relaxed_in": "r²SCAN", "starting_structure": "a calculated one from the Alexandria database"}, "values": {"plasma_frequency_eV": 4.4, "rms_fermi_velocity_1e5_m_per_s": 5.22, "resistivity_times_mean_free_path_1e-16_ohm_m2": 14.2, "lowest_plasma_frequency_eV": 3.57, "highest_plasma_frequency_eV": 4.83, "resistivity_times_mean_free_path_along_best_axis_1e-16_ohm_m2": 12.0, "resistivity_times_mean_free_path_along_worst_axis_1e-16_ohm_m2": 20.7}, "ground_state": {"method": "r²SCAN", "program": "dft", "energy_above_hull_meV_per_atom": 24, "magnetic_order": "none"}, "notes_on_the_results": {"notes": ["The plasma frequency is 4.83 eV along c, 4.69 along b and 3.57 along a, with a root mean square of 4.40. On their own k-mesh, these sums have 0.65 states per eV and atom at the Fermi level.", "The resistivity times λ is 12.0 × 10⁻¹⁶ Ω m² along c, 12.7 along b and 20.7 along a, with a harmonic mean of 14.2."]}, "run_times": {"this_property": ["r²SCAN single point with band energies, 20 runs (12 atoms, 189 k-points): from 24 s (bands at 129 k-points) to 2.7 min (bands at 813 k-points) on 16 vCPUs, summing to 23 min.", "BoltzTraP2, band interpolation and Boltzmann transport, 5 runs (12 atoms, 7 bands): from 5 s (56 irreducible k-points) to 31 s (2,293 irreducible k-points) on 4 vCPUs (Intel Xeon), summing to 61 s.", "BoltzTraP2, band interpolation and Boltzmann transport (12 atoms, 7 bands, 6,503 irreducible k-points): 2.1 min on 32 vCPUs (AMD EPYC).", "Together these used 7.5 vCPU-hours."]}}